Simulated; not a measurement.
{"formula": "La2Ga3Si", "space_group": "Fmmm", "property": "optical response and colour of a metal", "method": {"name": "r²SCAN", "program": "dft", "known_error": "In our tests on 21 metals, its reflectance near 633 nm missed the measured one by 4 percentage points in the median, but by 19 to 28 in copper, TiN and AuAl₂, and in an earlier test by 38 in VN."}, "notes": ["The spectrum is that of independent particles, without local fields or spin–orbit coupling. The free electrons' damping isn't calculated, but taken as 0.1 eV. The transitions between bands are smeared by 0.1 eV, and their lifetimes, which would smooth peaks and dips, are left out.", "A reflectance is a flat surface's at normal incidence, and the colour is that of its mirror reflection in daylight. They and ε are means over polarisations. The film is free-standing and has that mean ε, and the sunlight is AM1.5G. The sphere is far smaller than the wavelength, and a value for a range is a mean over photon energy. The dip is the lowest clear local minimum from 390 to 750 nm, and its place is only rough.", "r²SCAN misplaces the f levels of La, so the transitions from or to them are unreliable.", "The lowest plasmon is taken as the first energy at which ε₁ rises through zero with an ε₂ under 2, or under 5 if that zero is sharp. The strongest peak of energy loss can lie far higher. Over 8 eV ε₁ often grazes zero, so the plasmon can be many eV wide, and another zero could have counted. Its energy hasn't been tested against measurement."], "values": {"unscreened_plasma_energy_of_free_electrons_eV": 3.45, "least_unscreened_plasma_energy_over_polarisations_eV": 3.03, "polarisation_of_plasmon_and_onset": "along a", "lowest_plasmon_eV": 13.52, "interband_onset_eV": null, "reflectance_percent": {"450 nm": 43, "550 nm": 44, "633 nm": 57, "650 nm": 59}, "permittivity_at_633_nm": {"ε1": -4.1, "ε2": 19}, "dip_in_reflectance": {"wavelength_nm": 510, "reflectance_percent": 42}, "interband_ε2": {"0.5 eV": 4.3, "0.75 eV": 4.6, "1 eV": 9.8, "1.25 eV": 21, "1.5 eV": 33, "2 eV": 17, "3 eV": 16, "5 eV": 8.8}, "plasmonic_quality_−ε1/ε2_at_633_nm": 0.22, "colour_CIELAB": {"L*": 73, "a*": 8, "b*": 3, "C*": 9}, "sunlight_absorbed_by_an_opaque_piece_percent": 49, "daylight_through_a_10_nm_film_percent": 31, "width_of_hyperbolic_range_eV": 0.0, "absorption_of_a_small_sphere_in_water_um2_per_um3": {"400 to 700 nm": 14, "700 to 1350 nm": 3.3}, "mean_interband_ε2_from_800_to_2500_nm": 14}, "structure": {"cell": {"a": 8.439, "b": 9.001, "c": 14.631}, "sites": [["La", "8f", 0.25, 0.25, 0.25], ["La", "8h", 0, 0.2473, 0], ["Ga", "8i", 0, 0, 0.3324], ["Ga", "16n", 0.2489, 0, 0.084], ["Si", "8i", 0, 0, 0.167]], "relaxed_in": "r²SCAN", "starting_structure": "a calculated one from the Alexandria database"}, "ground_state": {"method": "r²SCAN", "program": "dft", "energy_above_hull_meV_per_atom": 0, "magnetic_order": "none"}, "notes_on_the_results": {"notes": ["The free electrons' plasma energy is 3.45 eV (3.7 along a, 3.0 along b and 3.6 along c). The plasmon is given for light polarised along a, where the crystal conducts best. That polarisation's ε₁ first rises through zero at 0.75 eV, but with an ε₂ of 7.6 that is too damped to count as a plasmon. The lowest zero that is sharp, or has little loss, is the plasmon at 13.52 eV.", "Up to 8 eV, the mean ε₂ of the transitions between bands has local peaks of 33 at 1.6 eV and 17 at 3.1 eV. For light polarised along a, the ε₂ of the transitions between bands is already over 1 at 0.3 eV, the lowest energy that is looked at, so no onset is given. A clear window, in which it stays under 1 just above the plasmon, is looked for only where the plasmon lies under 5 eV.", "At 633 nm, depending on the polarisation, it reflects 60% along a, 52% along b and 59% along c, a contrast of 8 points.", "Between 0.5 and 5 eV, a small sphere of it in water absorbs with its most prominent peak at 0.72 eV, where its cross-section for each volume is 7.9 μm² per μm³ and ε is −3.5 + 7.7i for the polarisation that absorbs most. By 5 eV that cross-section has risen further, to 56. The sphere's plasmon needs ε₁ near −3.5 and a small ε₂.", "From 3.13 eV to 5.23 eV, ε₁ is negative for one polarisation and positive for another, and that is the widest of several such stretches. But to count as hyperbolic it has to be larger in size than ε₂ in both, and no such range is 0.05 eV wide. Within that stretch it comes nearest at 3.51 eV, where ε is −3.3 + 16i along a, 3.4 + 12i along b and −4.6 + 16i along c."]}, "run_times": {"this_property": ["r²SCAN single point with independent-particle optics (12 atoms, 200 k-points, 100-point k-mesh for the optics, 192 bands, k·p interpolation between the k-points): 3.4 min on 4 vCPUs (Intel Xeon)."]}}